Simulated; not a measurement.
{"formula": "V2Mo3Cr2", "space_group": "C2/m", "property": "magnetocrystalline anisotropy and orbital moments", "method": {"name": "r²SCAN with spin–orbit coupling, in the projected form, by second variation, summed by tetrahedra, without the spins' canting", "program": "dft", "known_error": "On 20 ferromagnetic metals in our tests, given their measured structures and orders, it had the measured easy direction for 16 and the anisotropy constant within a factor of two for 10, but another order can reverse its sign. r²SCAN has no unique form for spins that can tilt. On 60 random magnets with small cells, in the DFT code but with smearing, older PAW data and coarser k-meshes, the spin–orbit part in its multicollinear form, which we trust less, differed from the projected form's by a median of 21%, and had the other sign for 6."}, "notes": ["The anisotropy is for 0 K, and includes the dipolar energy. We haven't tested the orbital moments against measurements.", "An element's sites are numbered as they come in the structure.", "The remaining notes are on the crystal's structure and ground state.", "r²SCAN puts the magnetic metals Cr, Fe and Co too low in energy beside many of their compounds, so one that has been made can seem unstable, most of all where that element is among its competing phases.", "r²SCAN can give a metal moments that are too large, or that the real one lacks, and can choose the wrong order."], "structure": {"cell": {"a": 9.585, "b": 3.045, "c": 6.863, "beta": 98.48}, "sites": [["V", "4i", 0.4279, 0, 0.2918], ["Mo", "2a", 0, 0, 0], ["Mo", "4i", 0.2858, 0, 0.8504], ["Cr", "4i", 0.1422, 0, 0.4317]], "relaxed_in": "r²SCAN", "starting_structure": "a calculated one from the Alexandria database"}, "values": {"anisotropy_constant_MJ_per_m3": 0.2, "anisotropy_energy_meV_per_magnetic_atom": 0.03, "easy_axis": "[−0.56 0 1]", "hard_axis": "[0.86 0 1]", "direction_is_clear_of_the_k_point_error": true, "orbital_moments_μB": {"spins along [−0.56 0 1]": {"V": -0.02, "Mo2": -0.003, "Cr": -0.011}, "spins along b": {"V": -0.02, "Mo2": -0.004, "Cr": -0.011}}}, "ground_state": {"method": "r²SCAN", "program": "dft", "energy_above_hull_meV_per_atom": 96, "magnetic_order": "antiferromagnetic"}, "notes_on_the_results": {"notes": ["In the calculated order, spins are opposed in all of the Cr–V pairs at 2.60 Å and in all at 2.62 Å. The real crystal's pattern can be another.", "Spin–orbit coupling is added to the collinear state by second variation. In r²SCAN the spin moments within atomic spheres are V ±1.10, Mo2 ±0.34, Cr ±1.99 μB. The magnetic atoms are taken to be those of V and Cr.", "The easiest direction is [−0.56 0 1]. Spins along b cost 0.0305 meV per magnetic atom more, and along [0.86 0 1], the hardest, 0.0786. The barrier between the first two is K = 0.197 MJ/m³, to within about 0.016 from the k-points and how they are summed.", "In meV per magnetic atom, the energy along b less that along [−0.56 0 1] is made of +0.0321 from spin–orbit coupling in second variation with smearing, −0.0026 from removing the smearing and +0.0010 from the dipolar fields between the atoms (without a sample's shape). Half the change in each element's spin–orbit energy is V +0.0047, Mo +0.0202, Cr +0.0070. That splits what two elements cause together equally between them, and would add up to the first part if second order were exact.", "Orbital moments are means over a site's atoms, projected on orthogonalised (Löwdin) atomic orbitals, in second variation, and positive where parallel to the atom's spin.", "The dipolar part is summed over the spin density of the run without spin–orbit coupling. It leaves out each atom's field on itself, taking an atom to be all the points that lie nearest to it. With touching spheres as the atoms, it would be +0.0012 meV per magnetic atom, in place of +0.0010.", "In its projected form, r²SCAN sees the spin density only along the direction that is being tested, so a tilt of the spins away from that direction has no exchange field. Symmetry lets the spins cant when they lie along some of these directions. The projected form leaves out the energy of that canting, which can exceed the whole anisotropy, and reverse its sign.", "The finest k-mesh has 1,536 points. The directions' energies are summed on it by tetrahedra, which have no smearing but converge more slowly with the k-mesh. The density, the spin and orbital moments and the elements' shares have a Gaussian smearing of 0.1 eV. The PAW data and the cutoff, of 528 eV, are the defaults of the DFT code."]}, "run_times": {"this_property": ["r²SCAN single point (14 atoms, 192 k-points, spin-polarised): 36 s on 8 vCPUs (Intel Xeon).", "NumPy and SciPy, dipolar sum over the spin density: 5 s on 8 vCPUs (Intel Xeon).", "r²SCAN single point with force-theorem magnetic anisotropy, continued from the converged state (14 atoms, 192 k-points, 1,536-point k-mesh for the non-self-consistent bands, spin-polarised): 6.0 min on 8 vCPUs (Intel Xeon).", "Together these used 54 vCPU-minutes."]}}